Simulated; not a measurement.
{"formula": "Sr3LaTa3O12", "space_group": "R3m", "property": "effective masses", "method": {"name": "r²SCAN without spin–orbit coupling or phonons, as the bare bands' conductivity masses, averaged over each edge's carriers at 300 K", "program": "The DFT code and BoltzTraP2 26.3.1", "known_error": "We have no test on bands as narrow as its holes', whose masses depend strongly on the functional, and whose real carriers often hop as small polarons, while in our tests the electrons' masses of 12 semiconductors were 8% off HSE06's."}, "notes": ["A carrier's mass is the harmonic mean over directions.", "The distance to the next band is the least at one k-point, among the states within 0.1 eV of the edge.", "Spin–orbit coupling on its heavy atoms can change the masses markedly.", "The remaining notes are on the crystal's structure and ground state.", "In a wide-gap oxide of Ti, V, Nb, Ta, Mo or W, the gap in r²SCAN is typically 0 to 15% below the measured edge of absorption, by our tests.", "With spin–orbit coupling a gap in r²SCAN is usually too narrow, so it needn't be nearer the real one than the gap without."], "values": {"electron_mass_mₑ": 1.6, "electron_masses_by_direction_mₑ": {"in the ab plane": 1.1, "along c": 11}, "electron_density_of_states_mass_mₑ": 3.4, "effective_density_of_conduction_states_at_300_K_per_cm3": 1.6e+20, "conduction_bottom_at": "Γ", "distance_to_the_next_conduction_band_eV": 0.0, "hole_mass_mₑ": 3.5, "hole_masses_by_direction_mₑ": {"in the ab plane": 3.2, "along c": 4.0}, "hole_density_of_states_mass_mₑ": 4.1, "effective_density_of_valence_states_at_300_K_per_cm3": 2.1e+20, "valence_top_at": "Γ", "distance_to_the_next_valence_band_eV": 0.0}, "structure": {"cell": {"a": 5.638, "c": 27.169}, "sites": [["Sr", "3a", 0, 0, 0], ["Sr", "3a", 0, 0, 0.1495], ["Sr", "3a", 0, 0, 0.5722], ["La", "3a", 0, 0, 0.4277], ["Ta", "3a", 0, 0, 0.2852], ["Ta", "3a", 0, 0, 0.7091], ["Ta", "3a", 0, 0, 0.8616], ["O", "9b", 0.1628, 0.8372, 0.4951], ["O", "9b", 0.1663, 0.8337, 0.9103], ["O", "9b", 0.1666, 0.8334, 0.3261], ["O", "9b", 0.1693, 0.8307, 0.7418]], "relaxed_in": "r²SCAN", "starting_structure": "a calculated one from the Materials Project"}, "ground_state": {"method": "r²SCAN", "program": "dft", "energy_above_hull_meV_per_atom": 33, "magnetic_order": "none"}, "run_times": {"this_property": ["r²SCAN single point with band energies (19 atoms, 32 k-points, bands at 32 k-points): 33 s on 4 vCPUs (AMD EPYC).", "r²SCAN single point with band energies, 5 runs (19 atoms, 32 k-points): from 15 s (bands at 57 k-points) to 76 s (bands at 320 k-points) on 16 vCPUs (AMD EPYC), summing to 2.9 min.", "BoltzTraP2, band interpolation and Boltzmann transport (19 atoms, 9 bands, 499 irreducible k-points): 17 s on 4 vCPUs (AMD EPYC).", "Together these used 50 vCPU-minutes."]}}